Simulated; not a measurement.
{"formula": "Sr2Rh3PtGe4", "space_group": "P-4m2", "property": "relaxed structure and formation energy", "method": {"name": "r²SCAN", "program": "dft", "known_error": "On alloys and other crystals with few anions or none in our tests, it missed measured formation enthalpies by 0.05 eV per atom and volumes by 1.5% on average. Its competing phases and elements may have used any of our builds. Put on one zero, their energies agreed within 0.13 meV per atom in nine of ten, but about one magnetic run in fifty ended in another state."}, "notes": ["A learned potential took the relaxation's first steps, and DFT finished it. No distortion of lower symmetry was looked for, except any that an order of spins or orbitals brings, so the crystal may be unstable against one.", "The values with spin–orbit coupling rest on a further run, with no atom moved. All the others leave it out.", "The hull is built from a list of measured and predicted phases of these elements, in the same method. Most of those were relaxed by a learned potential and then loosely by DFT, which in a few left the potential's cell as it was.", "In our tests the cohesive energies of 22 transition metals missed by 0.4 eV per atom on average, and a compound carries its elements' errors in proportion.", "The states at the Fermi level are averaged over about 0.1 eV.", "A label such as Rh1 counts that element's sites, in the structure's order.", "The formation energy is relative to fcc Sr (ferromagnetic in r²SCAN, unlike the real metal; the moments lower that metal by about 8 meV per Sr atom), fcc Rh, fcc Pt and diamond Ge.", "Our list of phases has no other structure of this formula, so none was compared."], "structure": {"cell": {"a": 4.278, "c": 10.323}, "sites": [["Sr", "2g", 0, 0.5, 0.2543], ["Rh", "1a", 0, 0, 0], ["Rh", "2g", 0, 0.5, 0.6244], ["Pt", "1b", 0.5, 0.5, 0], ["Ge", "1c", 0.5, 0.5, 0.5], ["Ge", "1d", 0, 0, 0.5], ["Ge", "2g", 0, 0.5, 0.8692]], "relaxed_in": "r²SCAN", "before_relaxation": {"source": "a calculated one from the Alexandria database", "space_group": "P-4m2", "cell": {"a": 4.354, "c": 10.239}, "sites": [["Sr", "2g", 0, 0.5, 0.253], ["Rh", "1a", 0, 0, 0], ["Rh", "2g", 0, 0.5, 0.6234], ["Pt", "1b", 0.5, 0.5, 0], ["Ge", "1c", 0.5, 0.5, 0.5], ["Ge", "1d", 0, 0, 0.5], ["Ge", "2g", 0, 0.5, 0.8706]]}}, "values": {"formation_energy_eV_per_atom": -0.754, "energy_above_hull_meV_per_atom": 98, "cohesive_energy_eV_per_atom": 4.87, "band_gap_eV": 0.0, "states_at_fermi_level_per_eV_per_atom": 0.69, "unenhanced_sommerfeld_coefficient_mJ_per_K2_per_mol_of_atoms": 1.63, "density_g_per_cm3": 8.52, "volume_Å3_per_atom": 18.9, "magnetic_order": "none", "list_of_orders": [{"order": "spins opposed in all of the Rh1–Rh1 pairs at 4.29 Å and none at 10.28 Å (0.2 μB on Rh)", "energy_meV_per_magnetic_atom": -0.7}, {"order": "spins opposed in none of the Rh1–Rh1 pairs at 4.29 Å and all at 10.28 Å (0.2 μB on Rh)", "energy_meV_per_magnetic_atom": -0.1}, {"order": "parallel spins (0.2 μB on Rh)", "energy_meV_per_magnetic_atom": 0}, {"order": "no moments", "energy_meV_per_magnetic_atom": 3.1}], "formation_energy_with_spin_orbit_eV_per_atom": -0.748, "band_gap_with_spin_orbit_eV": 0.0, "states_at_fermi_level_with_spin_orbit_per_eV_per_atom": 0.67, "dimensions_of_bonding": 3, "is_polar": false, "nearest_neighbours_Å": {"Rh–Ge": 2.49, "Pt–Ge": 2.53, "Sr–Rh": 3.27}, "neighbours": {"Sr": "6 Rh (4 at 3.27 and 2 at 3.39 Å), 8 Ge (4 at 3.28 and 4 at 3.32 Å) and 2 Pt at 3.39 Å [1 more Ge at 3.98 Å]", "Rh1": "4 Ge at 2.53 Å, 4 Pt at 3.03 Å and 4 Sr at 3.39 Å", "Rh2": "5 Ge (4 at 2.49 and 1 at 2.53 Å) and 4 Sr at 3.27 Å", "Pt": "4 Ge at 2.53 Å, 4 Rh at 3.03 Å and 4 Sr at 3.39 Å", "Ge1 and Ge2": "4 Rh at 2.49 Å, 4 Ge at 3.03 Å and 4 Sr at 3.32 Å", "Ge3": "3 Rh at 2.53 Å, 2 Pt at 2.53 Å and 4 Sr at 3.28 Å"}, "shortest_distances_of_other_pairs_Å": {"Rh–Rh": 3.97}, "lowest_mixture_of_other_formulas": [{"formula": "SrRh2Ge2", "space_group": "I4/mmm", "share_of_atoms": 0.75, "formation_energy_eV_per_atom": -0.85, "structure_is_from": "the Materials Project"}, {"formula": "SrPt2Ge2", "space_group": "P2_1/c", "share_of_atoms": 0.25, "formation_energy_eV_per_atom": -0.858, "structure_is_by_analogy": true}], "energy_above_that_mixture_meV_per_atom": 98}, "notes_on_the_results": {"notes": ["This is the lowest state found from seven collinear starts. The list's distances and energies, per magnetic atom, are from rougher runs with fewer k-points, on the structure relaxed from parallel spins. With the two compared states relaxed and with the full k-points, this state lies 0.2 meV per magnetic atom below parallel spins. The atoms that count as magnetic here are 1/3 of the Rh."]}, "run_times": {"relaxation_and_ground_state": ["The learned potential PET-MAD, first guess at the structure, which DFT may not use (10 atoms): 10 s on 4 vCPUs (Intel Xeon).", "r²SCAN single point, 8 runs (10 atoms): from 29 s (64 k-points, spin-polarised) to 71 s (256 k-points, spin-polarised, light settings) on 4 vCPUs (Intel Xeon), summing to 6.8 min.", "r²SCAN single point, 9 runs (spin-polarised): from 12 s (10 atoms, 486 k-points) to 79 s (20 atoms, 256 k-points) on 16 vCPUs, summing to 5.2 min.", "r²SCAN relaxation, 2 runs (10 atoms, 5 steps): 13 s (196 k-points, spin-polarised) and 29 s (512 k-points) on 16 vCPUs.", "r²SCAN single point with band energies (10 atoms, 256 k-points, bands at 126 k-points): 24 s on 16 vCPUs (Intel Xeon).", "r²SCAN single point with density of states (10 atoms, 147 k-points, 1,176-point k-mesh for the density of states): 63 s on 4 vCPUs (Intel Xeon).", "r²SCAN+SOC single point with density of states (10 atoms, 147 k-points, 1,176-point k-mesh for the density of states): 27 s on 16 vCPUs (AMD EPYC).", "Together these used 2.3 vCPU-hours."]}}